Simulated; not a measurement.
{"formula": "Cs2UAs2O9", "space_group": "Pmmn", "property": "band gap", "method": {"name": "HSE06, without phonons or spin–orbit coupling, but for the values that name the coupling", "program": "dft", "known_error": ""}, "notes": ["The change that spin–orbit coupling makes to the gap is from HSE06 made self-consistent with it.", "HSE06's band edges weren't searched for again with the coupling, so its gap with that may really be narrower.", "Coordinates of k are in the reciprocal axes of the conventional cell."], "caution": "The crystal's structure or ground state is in some doubt; see the notes after the results.", "values": {"band_gap_eV": 4.69, "gap_type": "direct", "valence_top_at": "Γ", "conduction_bottom_at": "Γ", "least_direct_gap_eV": 4.69, "band_gap_with_spin_orbit_eV": 4.42, "least_direct_gap_with_spin_orbit_eV": 4.42}, "structure": {"origin_choice": 2, "cell": {"a": 13.048, "b": 13.325, "c": 6.247}, "sites": [["Cs", "4e", 0.25, 0.0741, 0.4856], ["Cs", "4f", 0.5734, 0.25, 0.4924], ["U", "4c", 0, 0, 0], ["As", "4e", 0.25, 0.6293, 0.9999], ["As", "4f", 0.1263, 0.25, 0.9918], ["O", "2a", 0.25, 0.25, 0.1118], ["O", "2b", 0.25, 0.75, 0.119], ["O", "4e", 0.25, 0.633, 0.7383], ["O", "4f", 0.1312, 0.25, 0.7305], ["O", "8g", 0.0526, 0.0144, 0.7368], ["O", "8g", 0.0713, 0.149, 0.1093], ["O", "8g", 0.1453, 0.5791, 0.1183]], "relaxed_in": "r²SCAN", "starting_structure": "a measured one from the Crystallography Open Database"}, "ground_state": {"method": "r²SCAN", "program": "dft", "energy_above_hull_meV_per_atom": 0, "band_gap_eV": 2.79, "band_gap_with_spin_orbit_eV": 2.52, "magnetic_order": "none"}, "notes_on_the_results": {"notes": ["The conduction bands are as low at the zone-boundary point k = (0, 0, 0.5), to within 0.01 eV.", "A uranyl group also absorbs light from about 2.5 eV (Skrodzki et al., 2018, Sci. Rep. 8, 11629), by an excitation within the group, which a band gap leaves out.", "The remaining notes are on the crystal's structure and ground state.", "The ground state's band edges weren't searched for again with spin–orbit coupling, so its gap with that may be too wide."]}, "run_times": {"this_property": ["HSE06 single point with band energies (56 atoms, 4 k-points, bands at 6 k-points): 7.1 min on 32 vCPUs (AMD EPYC).", "HSE06 single point (56 atoms, 4 k-points): 2.5 min on 32 vCPUs (AMD EPYC).", "HSE06+SOC single point (56 atoms, 4 k-points): 44 min on 32 vCPUs (AMD EPYC).", "Together these used 29 vCPU-hours."]}}